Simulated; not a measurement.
{"formula": "CdNiGa4O8", "space_group": "R3m", "property": "band gap", "method": {"name": "HSE06, without phonons or spin–orbit coupling", "program": "dft", "known_error": "In our tests on 44 magnetic insulators of 3d metals, HSE06 missed the measured gap, mostly an edge of absorption, by 0.7 eV on average, and was usually too wide."}, "notes": ["Whether the gap is direct is judged in the zone of the magnetic cell, which is twice as large as the crystal's primitive cell and folds its bands.", "Excitations within a partly filled d shell can absorb light far below this gap.", "The remaining notes are on the crystal's structure and ground state.", "r²SCAN+U can choose the wrong magnetic order, or give one to a crystal that really has none."], "values": {"band_gap_eV": 2.52, "gap_type": "direct", "least_direct_gap_eV": 2.52, "sizes_of_the_largest_moments_within_atomic_spheres_μB": {"Ni": 1.69}}, "structure": {"cell": {"a": 5.98, "c": 14.669}, "sites": [["Cd", "3a", 0, 0, 0], ["Ni", "3a", 0, 0, 0.3758], ["Ga", "3a", 0, 0, 0.7567], ["Ga", "9b", 0.1631, 0.8369, 0.2114], ["O", "3a", 0, 0, 0.1421], ["O", "3a", 0, 0, 0.6228], ["O", "9b", 0.159, 0.841, 0.4676], ["O", "9b", 0.1884, 0.8116, 0.951]], "relaxed_in": "r²SCAN+U (U = 2.4 eV on Ni)", "starting_structure": "a calculated one from the Alexandria database"}, "ground_state": {"method": "r²SCAN+U", "program": "dft", "energy_above_hull_meV_per_atom": 51, "band_gap_eV": 1.49, "magnetic_order": "antiferromagnetic"}, "run_times": {"this_property": ["HSE06 single point with band energies (28 atoms, 36 k-points, bands at 2 k-points, spin-polarised): 2.6 min on 16 vCPUs (Intel Xeon)."]}}